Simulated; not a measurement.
{"formula": "RbFeF4", "space_group": "Pbcm", "property": "electric field gradients and quadrupole couplings", "method": {"name": "r²SCAN+U (U = 2.5 eV on Fe)", "program": "dft", "known_error": "In our tests on 74 crystals, none a known magnet or with a U, 83 quadrupole couplings lay typically 10% from the measured ones, but small ones can be far off, and in four salts with nearly degenerate d orbitals Fe's Mössbauer splittings were mostly 1.6 to 3 times too large."}, "notes": ["The gradients are for atoms at rest. Vzz is the tensor's principal value of largest size. A coupling is the size of eQVzz/h, for the isotope's tabulated quadrupole moment Q (Stone, IAEA, INDC(NDS)-0833, 2021). A site's number counts its element's sites in the structure's order.", "The gradients are those of the magnetic state, whose order, uneven filling of the orbitals or slight distortion can give a site a gradient or an asymmetry that the structure's symmetry forbids. Where it makes a site's atoms differ, the largest is given. An NQR line leaves out the hyperfine field of that order, which would split it.", "The remaining notes are on the crystal's structure and ground state.", "In our tests on five chlorides and bromides, the gap in r²SCAN with a U was up to 1.5 eV too narrow. We have tested no fluoride, whose gap may be several eV too narrow.", "r²SCAN+U can choose the wrong magnetic order, or give one to a crystal that really has none."], "structure": {"cell": {"a": 6.206, "b": 7.67, "c": 7.715}, "sites": [["Rb", "4d", 0.4864, 0.2053, 0.25], ["Fe", "4a", 0, 0, 0], ["F", "4c", 0.0875, 0.25, 0], ["F", "4d", 0.069, 0.514, 0.25], ["F", "8e", 0.2873, 0.5568, 0.5463]], "relaxed_in": "r²SCAN+U (U = 2.5 eV on Fe)", "starting_structure": "a measured one from the Crystallography Open Database"}, "values": {"sites": {"Rb": {"Vzz_1e21_V_per_m2": 5.02, "asymmetry": 0.62, "Vzz_axis": "at 83° to its shortest bond (to F)", "isotope": "87Rb", "quadrupole_coupling_size_MHz": 16.2, "highest_NQR_line_MHz": 8.62}, "Fe": {"Vzz_1e21_V_per_m2": -8.8, "asymmetry": 0.07}, "F1": {"Vzz_1e21_V_per_m2": 10.1, "asymmetry": 0.07}, "F2": {"Vzz_1e21_V_per_m2": 10.5, "asymmetry": 0.05}, "F3": {"Vzz_1e21_V_per_m2": 6.54, "asymmetry": 0.04}}}, "ground_state": {"method": "r²SCAN+U", "program": "dft", "energy_above_hull_meV_per_atom": 0, "magnetic_order": "antiferromagnetic"}, "run_times": {"this_property": ["r²SCAN+U single point with electric field gradients (48 atoms, 75 k-points, spin-polarised): 47 s on 16 vCPUs (AMD EPYC)."]}}